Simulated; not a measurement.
{"subject": "A step of wet etching: the Si–H bond of Si(OSiH₃)₂(SiH₃)–H, attacked in water by HF, with 3 further water molecules", "context": "The cluster is a free molecule that stands for one site of silicon's native oxide, with no lattice to hold it. The etchant is met in dilute HF. Clusters and etchants are crossed systematically, so this needn't be a workable etch, and one step's rate isn't a film's etch rate.", "cluster_smiles": "[SiH3]O[Si:1]([SiH3])(O[SiH3])[H:2]", "etchant_smiles": "[FH:3]", "numbered_atoms": "1 is the centre, 2 leaves it, and 3 or an atom like it attacks. Protons on N, O, S and halogens are free to move, so the names are of the starting forms.", "total_charge": 0, "method": {"search": "A learned potential (OrbMol-v2), with a correction for the solvent that we fitted to DFT, searched at random for the complexes, intermediates and saddles, with protons passing directly or by way of the other molecules. It kept only paths on which the named etchant breaks the named bond, though a water may bind the centre too, and which leave the cluster's other bonds whole. So an attack by another of the molecules, on another bond or on a capping group may be faster. Most of that search ran on a quicker network that we taught to copy the potential, which then refined the lowest. All structures are closed shells, so no path by way of radicals, or of the solid's own electrons and holes, was searched.", "structures_and_vibrations": "B3LYP-D4 in PySCF, in a C-PCM continuum of water with SMD's radii (but at least 2 Å for metals), then converged the lowest candidates, followed each saddle downhill to both its ends by relaxations in short steps, and gave the vibrations, by differences of its forces. Its basis is def2-SVP on H to F, and def2-TZVP on heavier atoms without the main groups' f functions, with diffuse functions on N, chalcogens and halogens. Every structure, vibration and energy here is from DFT or beyond. ", "energies": "Final energies are single points by PySCF, in the def2-TZVPD basis with density fitting, in SMD's continuum of water at 25 °C, with SMD18's radii for Br and I and at least 2 Å for each metal. Elements past Kr have def2's scalar-relativistic core potentials, and there is no other relativity, no spin–orbit coupling and no counterpoise correction. The second continuum is C-PCM, with 1.2 times the van der Waals radii (1.32 Å for H, and at least 2.4 Å for metals) and no surface tensions. The values in a vacuum are on the same structures. There most ions with two or more negative charges don't bind their last electrons, which only the basis holds in. CCSD(T) is a composite estimate of its basis limit in a vacuum, with ωB97M-V's solvation energy added: Hartree–Fock in quadruple zeta, MP2's correlation extrapolated from triple and quadruple zeta (both by PySCF), and Psi4's DLPNO-CCSD(T) less its local MP2 in triple zeta, with its normal cut-offs, but for a tight one on pairs and looser ones on triples. The bases are jun-cc-pV(n+d)Z for H, B to F and Al to Cl, cc-pwCVnZ for the d block, and aug-cc-pwCVnZ less its highest diffuse shell for the heavier p block, with core potentials from Cu on. The d block's outer cores and the heavier p block's d shells are correlated, and other cores are frozen. On 14 small reactions of ours, the local approximation was 0.014 eV (0.6% of their mean size) from canonical CCSD(T) on average, and at most 0.04 eV (3%), and bound every complex a little too weakly.", "charges_and_bond_orders": "Charges, Wiberg's bond orders (both in intrinsic atomic orbitals) and frontier levels are ωB97M-V's in SMD. Atoms are numbered by their lines in that point's own structure, and angles are in degrees.", "free_energies": "A free energy adds to each method's energy the zero-point and thermal terms of a rigid rotor and harmonic oscillator, with Grimme's free-rotor entropy for soft modes, at 1 mol/L. Each state is the lowest arrangement that was found for it, with no symmetry number or entropy of conformers, so values are for one bond. Changes of conformer and of hydrogen bonds, the moves of protons away from an intermediate's centre or within the reactants' and products' complexes, and a metal's uptake of water are all taken to be fast.", "barriers_and_rates": "The barrier is the largest rise in free energy along the path, from the separate reactants, their complex, or any intermediate that is reached before that rise's top. B3LYP-D4, with estimated thermal terms, judges which minima off the path are so reached. But where such a minimum seemed deep enough to raise the barrier, and its way in lay within about 30 kJ/mol of that top, ωB97M-V at 25 °C settles it for all methods. Every method's barrier is along the path that is lowest by ωB97M-V, which needn't be its own lowest. Rates are Eyring's, with no tunnelling or recrossing. The continuum is that of pure water at 25 °C at every temperature, which is a rough stand-in for a hot or concentrated bath, and its own entropy is counted in the energy. Bringing molecules together costs a gas's entropy here, so a barrier from the separate reactants probably grows too fast with temperature, by roughly 15 kJ/mol in 100 K, and these rates give no reliable activation energy."}, "known_errors": "These calculations missed their check against measurements, in every method. On 31 measured rates of molecules in water, ωB97M-V's barriers are 13 kJ/mol (17%) off on average, which is over a hundredfold in rate. It orders 49 of 53 clearly different pairs of molecules' rates rightly, but its differences are about as far off as the measured ones are large. Against 19 etch rates of Si, Ge and their compounds, each taken as one site's barrier, it's 27 kJ/mol (30%) off, and orders only 16 of 21 clear pairs rightly, so it doesn't predict selectivities. Its 22 activation energies are 30 kJ/mol (51%) too low on average. No molecule tested an oxidation, fluoride's attack on Si, or any bond of Si or Ge but Si–O, and nothing tested HfO₂, ZrO₂, a low-k film or any III–V compound but AlN. For Si–Si and Si–H bonds, ωB97M-V's barriers are 4 kJ/mol (5%) off on average against five etch rates of silicon, in baths with no oxidant. In our own tests, three new searches in place of the one, with an earlier and less thorough way of following them up, moved 102 barriers by 4 kJ/mol (6%) on average, 13 of them by over 10, and by at most 26. Converging and vibrating the structures again in a triple-zeta basis on every atom moved 21 smaller cases' barriers by 1.2 kJ/mol (1.4%) on average, and by at most 4. The forces leave out the grid's response. Adding it, on a finer grid, moved 34 structures' free energies by 0.3 kJ/mol on average (0.4% of a typical barrier), and by at most 3.", "separate_reactants": {"about": "The zero of every level is the cluster alone at 1 mol/L, and the etchant together with its waters at 1 mol/L, each in the continuum.", "cluster": {"centre": "Si3", "centre's_charge": 1.24, "centre's_neighbours": [{"atoms": "Si3–H10", "group": "H, which leaves", "length_ang": 1.479, "bond_order": 0.88, "charge": -0.18}, {"atoms": "Si3–O2", "group": "O(Si)", "length_ang": 1.641, "bond_order": 0.73, "charge": -1.01, "hydrogen_bonds_accepted": 0, "angle_from_the_leaving_atom": 107}, {"atoms": "Si3–Si4", "group": "SiH₃", "length_ang": 2.351, "bond_order": 0.93, "charge": 0.31, "angle_from_the_leaving_atom": 114}, {"atoms": "Si3–O5", "group": "O(Si)", "length_ang": 1.641, "bond_order": 0.73, "charge": -1.01, "hydrogen_bonds_accepted": 0, "angle_from_the_leaving_atom": 107}], "highest_filled_eV": -9.711, "lowest_empty_eV": 0.897}, "etchant_with_its_waters": {"molecules": "HF + 3 H₂O", "highest_filled_eV": -11.694}}, "mechanism": "associative: the centre takes a new group, and the bond breaks afterwards", "lowest_path_found": [{"point": "the reactants' complex", "molecules": "Si₄H₁₀O₂ + HF + 3 H₂O", "free_energy_at_25_C_kJ_per_mol": {"ωB97M-V": 33.5, "PBE0-D3(BJ)": 31.2, "r²SCAN-D4": 31.4, "LC-ωPBE-D3(BJ)": 32.6, "ωB97M-V in C-PCM": 38.8}, "energy_without_thermal_terms_by_ωB97M-V_kJ_per_mol": -22.5, "centre": "Si3", "centre's_charge": 1.21, "centre's_neighbours": [{"atoms": "Si3–H7", "group": "H, which leaves", "length_ang": 1.484, "bond_order": 0.87, "charge": -0.18}, {"atoms": "Si3–O2", "group": "O(Si)", "length_ang": 1.636, "bond_order": 0.74, "charge": -1.01, "hydrogen_bonds_accepted": 0, "angle_from_the_leaving_atom": 109}, {"atoms": "Si3–Si4", "group": "SiH₃", "length_ang": 2.342, "bond_order": 0.95, "charge": 0.36, "angle_from_the_leaving_atom": 114}, {"atoms": "Si3–O5", "group": "O(Si)", "length_ang": 1.661, "bond_order": 0.7, "charge": -1.0, "hydrogen_bonds_accepted": 1, "angle_from_the_leaving_atom": 107}], "imaginary_modes_counted_as_real_per_cm": ["20i"]}, {"point": "saddle 1", "what": "Between the two ends of its descents, Si3–F8 forms, H21 moves from F8 to O11 and H27 moves from O11 to O10.", "unstable_mode_per_cm": "494i", "that_mode_mostly_changes": ["O11–H27", "O10–H27"], "free_energy_at_25_C_kJ_per_mol": {"ωB97M-V": 50.0, "PBE0-D3(BJ)": 52.6, "r²SCAN-D4": 43.1, "LC-ωPBE-D3(BJ)": 51.3, "ωB97M-V in C-PCM": 62.6}, "energy_without_thermal_terms_by_ωB97M-V_kJ_per_mol": -10.3, "centre": "Si3", "centre's_charge": 1.22, "centre's_neighbours": [{"atoms": "Si3–H7", "group": "H, which leaves", "length_ang": 1.48, "bond_order": 0.87, "charge": -0.2}, {"atoms": "Si3–O2", "group": "O(Si)", "length_ang": 1.695, "bond_order": 0.65, "charge": -0.99, "hydrogen_bonds_accepted": 1, "angle_from_the_leaving_atom": 116}, {"atoms": "Si3–Si4", "group": "SiH₃", "length_ang": 2.348, "bond_order": 0.92, "charge": 0.32, "angle_from_the_leaving_atom": 123}, {"atoms": "Si3–O5", "group": "O(Si)", "length_ang": 1.732, "bond_order": 0.59, "charge": -1.04, "hydrogen_bonds_accepted": 0, "angle_from_the_leaving_atom": 94}, {"atoms": "Si3–F8", "group": "F", "length_ang": 1.96, "bond_order": 0.3, "charge": -0.63, "hydrogen_bonds_accepted": 1, "angle_from_the_leaving_atom": 84}], "other_changing_bonds": [{"atoms": "F8–H21", "length_ang": 1.504, "bond_order": 0.16}, {"atoms": "O10–H27", "length_ang": 1.199, "bond_order": 0.43}, {"atoms": "O11–H27", "length_ang": 1.218, "bond_order": 0.41}]}, {"point": "intermediate 1", "what": "an adduct", "molecules": "Si₄H₁₀O₂F⁻ + H₃O⁺ + 2 H₂O", "free_energy_at_25_C_kJ_per_mol": {"ωB97M-V": 48.5, "PBE0-D3(BJ)": 49.9, "r²SCAN-D4": 42.3, "LC-ωPBE-D3(BJ)": 49.7, "ωB97M-V in C-PCM": 57.8}, "energy_without_thermal_terms_by_ωB97M-V_kJ_per_mol": -14.8, "centre": "Si3", "centre's_charge": 1.25, "centre's_neighbours": [{"atoms": "Si3–H7", "group": "H, which leaves", "length_ang": 1.488, "bond_order": 0.84, "charge": -0.21}, {"atoms": "Si3–O2", "group": "O(Si)", "length_ang": 1.855, "bond_order": 0.45, "charge": -0.97, "hydrogen_bonds_accepted": 1, "angle_from_the_leaving_atom": 89}, {"atoms": "Si3–Si4", "group": "SiH₃", "length_ang": 2.353, "bond_order": 0.91, "charge": 0.3, "angle_from_the_leaving_atom": 125}, {"atoms": "Si3–O5", "group": "O(Si)", "length_ang": 1.693, "bond_order": 0.66, "charge": -0.99, "hydrogen_bonds_accepted": 1, "angle_from_the_leaving_atom": 117}, {"atoms": "Si3–F8", "group": "F", "length_ang": 1.763, "bond_order": 0.44, "charge": -0.66, "hydrogen_bonds_accepted": 0, "angle_from_the_leaving_atom": 89}]}, {"point": "saddle 2", "what": "Between the two ends of its descents, Si3–H7 breaks and H23 moves from O9 to H7.", "unstable_mode_per_cm": "762i", "that_mode_mostly_changes": ["O9–H23", "H7–H23"], "free_energy_at_25_C_kJ_per_mol": {"ωB97M-V": 77.3, "PBE0-D3(BJ)": 73.1, "r²SCAN-D4": 55.4, "LC-ωPBE-D3(BJ)": 83.3, "ωB97M-V in C-PCM": 85.1}, "energy_without_thermal_terms_by_ωB97M-V_kJ_per_mol": 18.6, "centre": "Si3", "centre's_charge": 1.42, "centre's_neighbours": [{"atoms": "Si3–H7", "group": "H, which leaves", "length_ang": 1.721, "bond_order": 0.36, "charge": -0.27}, {"atoms": "Si3–O2", "group": "O(Si)", "length_ang": 1.674, "bond_order": 0.68, "charge": -1.0, "hydrogen_bonds_accepted": 1, "angle_from_the_leaving_atom": 88}, {"atoms": "Si3–Si4", "group": "SiH₃", "length_ang": 2.337, "bond_order": 0.9, "charge": 0.34, "angle_from_the_leaving_atom": 79}, {"atoms": "Si3–O5", "group": "O(Si)", "length_ang": 1.671, "bond_order": 0.69, "charge": -0.99, "hydrogen_bonds_accepted": 1, "angle_from_the_leaving_atom": 89}, {"atoms": "Si3–F8", "group": "F", "length_ang": 1.711, "bond_order": 0.48, "charge": -0.62, "hydrogen_bonds_accepted": 0, "angle_from_the_leaving_atom": 175}], "other_changing_bonds": [{"atoms": "H7–H23", "length_ang": 0.987, "bond_order": 0.4}, {"atoms": "O9–H23", "length_ang": 1.254, "bond_order": 0.41}], "other_imaginary_modes_counted_as_real_per_cm": ["6i"]}, {"point": "the products' complex", "molecules": "Si₄H₉O₂F + H₂ + 3 H₂O", "free_energy_at_25_C_kJ_per_mol": {"ωB97M-V": -75.3, "PBE0-D3(BJ)": -55.0, "r²SCAN-D4": -70.5, "LC-ωPBE-D3(BJ)": -65.7, "ωB97M-V in C-PCM": -74.8}, "energy_without_thermal_terms_by_ωB97M-V_kJ_per_mol": -115.6, "centre": "Si3", "centre's_charge": 1.57, "centre's_neighbours": [{"atoms": "Si3–H7", "group": "H₂, which leaves", "length_ang": 3.624, "bond_order": 0, "charge": 0.0}, {"atoms": "Si3–O2", "group": "O(Si)", "length_ang": 1.635, "bond_order": 0.73, "charge": -1.0, "hydrogen_bonds_accepted": 1}, {"atoms": "Si3–Si4", "group": "SiH₃", "length_ang": 2.336, "bond_order": 0.91, "charge": 0.33}, {"atoms": "Si3–O5", "group": "O(Si)", "length_ang": 1.621, "bond_order": 0.76, "charge": -1.0, "hydrogen_bonds_accepted": 0}, {"atoms": "Si3–F8", "group": "F", "length_ang": 1.63, "bond_order": 0.6, "charge": -0.59, "hydrogen_bonds_accepted": 0}]}], "barrier": {"at_25_C_kJ_per_mol": {"ωB97M-V": 77.3, "PBE0-D3(BJ)": 73.1, "r²SCAN-D4": 55.4, "LC-ωPBE-D3(BJ)": 83.3, "ωB97M-V in C-PCM": 85.1}, "range_over_the_methods_kJ_per_mol": 29.7, "that_range_as_percent_of_ωB97M-V's_barrier": 38, "by_ωB97M-V_it_runs": "from the separate reactants to saddle 2", "its_parts_by_ωB97M-V_kJ_per_mol": {"energy_in_a_vacuum": 15.2, "the_continuum": 3.4, "zero_point_energy": 2.8, "thermal_enthalpy": -2.5, "minus_T_times_entropy": 58.5}, "the_same_rise_by_the_structures'_B3LYP-D4_kJ_per_mol": 90.3}, "rates": [{"celsius": 25, "barrier_by_ωB97M-V_kJ_per_mol": 77.3, "log10_of_the_rate_per_second_with_1_mol_per_L_of_etchant": {"ωB97M-V": -0.8, "PBE0-D3(BJ)": 0.0, "r²SCAN-D4": 3.1, "LC-ωPBE-D3(BJ)": -1.8, "ωB97M-V in C-PCM": -2.1}, "log10_of_the_dilute_rate_constant_from_the_separate_reactants_by_ωB97M-V_L_per_mol_s": -0.8}, {"celsius": 80, "barrier_by_ωB97M-V_kJ_per_mol": 87.8, "log10_of_the_rate_per_second_with_1_mol_per_L_of_etchant": {"ωB97M-V": -0.1, "PBE0-D3(BJ)": 0.5, "r²SCAN-D4": 3.1, "LC-ωPBE-D3(BJ)": -1.0, "ωB97M-V in C-PCM": -1.3}}], "net_reaction": {"about": "That bond's reaction with the neutral reagent, between separate molecules in the continuum with no explicit water, each at 1 mol/L but for water, which is pure. Against eight measured equilibria, ωB97M-V's net reactions are 28 kJ/mol (109%) too favourable for the four in which HF replaces a borate's OH, and 6 (47%) off on average for the rest. Against the NBS tables (Wagman et al., J. Phys. Chem. Ref. Data 11, Suppl. 2, 1982), ωB97M-V in SMD hydrates a lone HF 14 kJ/mol (43%) too weakly, and a water 4 kJ/mol (16%) too strongly, which by itself makes the side with HF too high.", "smiles": "F + [SiH3]O[SiH]([SiH3])O[SiH3] >> F[Si]([SiH3])(O[SiH3])O[SiH3] + [H][H]", "free_energy_at_25_C_kJ_per_mol": {"ωB97M-V": -127.2, "PBE0-D3(BJ)": -116.8, "r²SCAN-D4": -133.7, "LC-ωPBE-D3(BJ)": -121.0, "CCSD(T)": -125.7, "ωB97M-V in C-PCM": -131.8}, "energy_without_thermal_terms_by_ωB97M-V_kJ_per_mol": -124.0}, "starts_in_the_search": 8807, "series": ["Si–H, with SiH₃ or OSiH₃ on the centre, in which what changes is the number of OSiH₃ groups on the centre", "Si(OSiH₃)₂(SiH₃)–H with each etchant"], "structures_ang": {"the separate cluster": ["Si -0.130 -2.521 0.706", "O -0.187 -1.541 -0.617", "Si -0.222 -0.019 -1.230", "Si -2.047 1.151 -0.322", "O 1.175 0.759 -0.861", "Si 2.127 1.476 0.278", "H 1.213 -2.439 1.330", "H -1.158 -2.097 1.688", "H -0.397 -3.907 0.261", "H -0.267 -0.149 -2.703", "H -3.322 0.463 -0.657", "H -2.097 2.537 -0.858", "H -1.918 1.218 1.158", "H 3.106 2.340 -0.419", "H 1.288 2.294 1.187", "H 2.836 0.436 1.060"], "the reactants' complex": ["Si 0.114 -1.329 2.090", "O 1.243 -0.749 1.035", "Si 1.974 0.568 0.395", "Si 2.869 -0.003 -1.693", "O 0.822 1.744 0.178", "Si 0.439 3.250 0.775", "H 2.967 1.095 1.363", "F -3.273 0.376 -0.015", "O -0.799 -1.954 -1.700", "O -1.313 0.658 -1.375", "O -2.998 -2.394 -0.104", "H 0.670 -1.312 3.465", "H -1.104 -0.488 2.037", "H -0.206 -2.718 1.696", "H 1.778 -0.407 -2.617", "H 3.585 1.166 -2.268", "H 3.826 -1.131 -1.549", "H 1.059 4.288 -0.080", "H 0.945 3.367 2.163", "H -1.034 3.373 0.742", "H -3.191 -1.448 0.059", "H 0.026 -2.247 -1.285", "H -1.521 -2.246 -1.091", "H -1.025 -0.283 -1.549", "H -2.424 0.535 -0.584", "H -0.585 1.065 -0.861", "H -2.843 -2.775 0.774"], "saddle 1": ["Si 1.137 1.691 -0.630", "O -0.112 0.633 -0.387", "Si -0.709 -0.159 0.988", "Si -1.136 1.139 2.897", "O -2.329 -0.289 0.388", "Si -3.270 0.711 -0.499", "H -0.489 -1.622 1.038", "F 1.128 -0.074 1.666", "O -0.115 -1.304 -2.361", "O 2.296 -2.044 -1.715", "O 2.679 -1.783 0.656", "H 1.189 2.709 0.443", "H 2.442 0.997 -0.728", "H 0.864 2.361 -1.925", "H -2.551 1.597 3.003", "H -0.279 2.357 2.948", "H -0.844 0.355 4.132", "H -2.974 0.602 -1.952", "H -3.085 2.133 -0.101", "H -4.692 0.343 -0.285", "H 2.059 -1.100 1.080", "H -0.264 -0.531 -1.771", "H -0.206 -0.964 -3.265", "H 2.924 -1.473 -2.188", "H 1.364 -1.749 -1.997", "H 2.511 -2.631 1.100", "H 2.460 -1.903 -0.536"], "intermediate 1": ["Si -0.116 2.597 0.870", "O -0.465 1.136 0.181", "Si -1.298 -0.296 1.017", "Si -3.057 -0.316 -0.544", "O 0.060 -1.256 0.696", "Si 0.243 -2.902 0.698", "H -1.297 0.484 2.285", "F -2.090 -1.629 1.856", "O 0.324 0.637 -2.097", "O 2.812 0.580 -1.755", "O 2.600 -0.139 0.817", "H 0.520 3.439 -0.172", "H -1.350 3.263 1.356", "H 0.817 2.435 2.013", "H -4.330 0.093 0.118", "H -3.282 -1.690 -1.078", "H -2.868 0.587 -1.714", "H 0.259 -3.455 2.073", "H -0.825 -3.559 -0.093", "H 1.554 -3.172 0.060", "H 1.663 -0.444 0.818", "H -0.045 0.884 -1.109", "H 0.071 1.347 -2.711", "H 1.371 0.610 -2.032", "H 3.258 -0.139 -2.230", "H 2.638 0.579 1.466", "H 2.837 0.326 -0.790"], "saddle 2": ["Si 0.932 3.011 -0.026", "O 0.183 1.537 -0.232", "Si 0.833 0.027 -0.542", "Si 1.424 -0.646 -2.701", "O 0.623 -1.074 0.698", "Si 1.642 -1.442 1.967", "H -0.701 -0.438 -1.168", "F 2.409 0.475 -0.047", "O -2.781 -0.613 -0.355", "O -1.780 -2.526 1.170", "O -2.367 1.612 1.013", "H -0.148 4.025 -0.045", "H 1.639 3.069 1.273", "H 1.881 3.265 -1.134", "H 2.867 -0.542 -3.052", "H 0.999 -2.063 -2.873", "H 0.644 0.177 -3.666", "H 1.897 -0.245 2.800", "H 0.934 -2.463 2.771", "H 2.919 -2.002 1.471", "H -2.838 2.404 0.709", "H -2.611 -1.380 0.267", "H -1.625 -0.496 -0.826", "H -0.903 -2.137 0.962", "H -1.772 -3.405 0.762", "H -2.817 0.209 0.217", "H -1.484 1.659 0.586"], "the products' complex": ["Si -0.316 -1.298 -2.178", "O 0.120 -1.209 -0.577", "Si 1.199 -0.577 0.477", "Si 2.622 1.075 -0.362", "O 0.440 -0.189 1.855", "Si -0.241 0.954 2.832", "H 3.050 -1.489 -2.503", "F 2.118 -1.853 0.906", "O -3.013 0.878 -0.148", "O -2.408 -1.612 0.888", "O -0.400 1.751 -0.441", "H 0.460 -0.319 -2.969", "H -1.763 -1.010 -2.273", "H -0.043 -2.671 -2.660", "H 4.034 0.637 -0.205", "H 2.430 2.329 0.406", "H 2.360 1.316 -1.800", "H 0.463 2.247 2.669", "H -1.675 1.112 2.514", "H -0.092 0.479 4.228", "H 3.100 -2.055 -1.996", "H -1.343 1.484 -0.328", "H -2.882 -0.019 0.246", "H -1.514 -1.660 0.502", "H -2.893 -2.347 0.481", "H -3.455 1.390 0.546", "H -0.357 2.659 -0.111"]}, "run_times": ["search by a learned potential (OrbMol-v2) plus a model of solvation (27 atoms): 823 s on 32 vCPUs (AMD EPYC).", "convergence of saddles, with the descents to their ends, by B3LYP-D4 in C-PCM water, in PySCF, 2 runs (27 atoms): 479 to 1,004 s each on 8 vCPUs (AMD EPYC, Intel Xeon).", "relaxation of the lowest candidates by B3LYP-D4 in C-PCM water, in PySCF, 4 runs (16 to 27 atoms): 257 to 584 s each on 8 vCPUs (AMD EPYC).", "vibrations by B3LYP-D4 in C-PCM water, in PySCF, 7 runs (16 to 27 atoms): 166 to 883 s each on 16 vCPUs (AMD EPYC, Intel Xeon).", "search by a learned potential (OrbMol-v2) plus a model of solvation, 3 runs (11 to 16 atoms): 107 to 238 s each on 16 vCPUs (AMD EPYC).", "relaxation of the lowest candidates by B3LYP-D4 in C-PCM water, in PySCF, 4 runs (2 to 16 atoms): 12 to 212 s each on 4 vCPUs (AMD EPYC).", "vibrations by B3LYP-D4 in C-PCM water, in PySCF, 3 runs (2 to 11 atoms): 4 to 113 s each on 4 vCPUs (AMD EPYC).", "search by a learned potential (OrbMol-v2) plus a model of solvation, 2 runs (2 atoms): 11 to 13 s each on 4 vCPUs (AMD EPYC).", "def2-TZVPD single points in PySCF, in four functionals in SMD water, and in ωB97M-V also in C-PCM and a vacuum, 10 runs (2 to 27 atoms): 5 to 1,022 s each on 4 vCPUs (AMD EPYC)."]}